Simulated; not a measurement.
{"formula": "CeRhAsN", "space_group": "P4/nmm", "property": "band gap", "method": {"name": "HSE06, without phonons or spin–orbit coupling", "program": "dft", "known_error": "In our tests HSE06 closed several narrow gaps, of up to 0.3 eV, and an optical one of 0.75 eV. A zero can also be false where the real crystal has a lower symmetry."}, "notes": ["The calculation keeps the crystal's symmetry, so it could miss a gap that needs orbitals or charges to order, or atoms to pair.", "The remaining notes are on the crystal's structure and ground state.", "r²SCAN leaves the 4f electron of trivalent Ce at the Fermi level, which can make an insulator a metal. A partly filled 4f shell has several states in r²SCAN, and a calculation can end in one that is up to 0.1 eV per atom above the lowest."], "structure": {"origin_choice": 2, "cell": {"a": 4.024, "c": 8.484}, "sites": [["Ce", "2c", 0.25, 0.25, 0.372], ["Rh", "2a", 0.75, 0.25, 0], ["As", "2c", 0.25, 0.25, 0.8379], ["N", "2b", 0.75, 0.25, 0.5]], "relaxed_in": "r²SCAN", "starting_structure": "a calculated one from the Alexandria database"}, "values": {"band_gap_eV": 0.0}, "ground_state": {"method": "r²SCAN", "program": "dft", "energy_above_hull_meV_per_atom": 0, "band_gap_eV": 0.0, "magnetic_order": "none"}, "run_times": {"this_property": ["HSE06 single point with band energies (8 atoms, 128 k-points, bands at 4 k-points): 1.7 min on 16 vCPUs (Intel Xeon).", "HSE06 single point (8 atoms, 128 k-points): 33 s on 16 vCPUs (Intel Xeon).", "Together these used 36 vCPU-minutes."]}}